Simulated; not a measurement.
{"formula": "CsFeScF6", "space_group": "C2", "property": "effective masses", "method": {"name": "r²SCAN+U without spin–orbit coupling or phonons, as the bare bands' conductivity masses, averaged over each edge's carriers at 300 K", "program": "The DFT code and BoltzTraP2 26.3.1"}, "notes": ["A carrier's mass is the harmonic mean over directions.", "The distance to the next band is the least at one k-point, among the states within 0.1 eV of the edge.", "A density-of-states mass is that of one band with both spins which would hold as many carriers.", "The moments are held in their order, which a real crystal may have lost at 300 K. Another order, even of nearly the same energy, can halve or double a heavy mass.", "Values are capped at 50 mₑ. A heavier mass is only rough, and the interpolation's noise can make it far too light.", "These masses can depend strongly on the U, and with the same U two codes differed by a quarter in one of our tests. Real carriers in such a crystal may hop as small polarons, which are left out.", "Coordinates of k are in the reciprocal axes of the conventional cell.", "The remaining notes are on the crystal's structure and ground state.", "In our tests on five chlorides and bromides, the gap in r²SCAN with a U was up to 1.5 eV too narrow. We have tested no fluoride, whose gap may be several eV too narrow.", "r²SCAN+U can choose the wrong magnetic order, or give one to a crystal that really has none.", "With a U, an order of the d orbitals can distort a crystal far more than it really does."], "caution": "Some of these results are doubtful; see the notes after them.", "values": {"electron_mass_mₑ": "over 50", "electron_masses_by_direction_mₑ": {"along b": "over 50", "at 24° from the normal to the bc plane": "over 50", "at 17° from [10−1]": "over 50"}, "electron_density_of_states_mass_mₑ": 14, "effective_density_of_conduction_states_at_300_K_per_cm3": 1.3e+21, "conduction_bottom_at": "Γ", "distance_to_the_next_conduction_band_of_its_spin_eV": 0.15, "distance_to_the_conduction_bottom_of_the_other_spin_eV": 0.07, "hole_mass_mₑ": "over 50", "hole_masses_by_direction_mₑ": {"at 6° from the normal to the bc plane": "over 50", "at 6° from c": "over 50", "along b": "over 50"}, "hole_density_of_states_mass_mₑ": 31, "effective_density_of_valence_states_at_300_K_per_cm3": 4.4e+21, "valence_top_at": "zone-boundary point k = (0, 1, 0)", "distance_to_the_next_valence_band_of_its_spin_eV": "over 3", "distance_to_the_valence_top_of_the_other_spin_eV": 1.96}, "structure": {"cell": {"a": 5.521, "b": 9.734, "c": 6.412, "beta": 90.16}, "sites": [["Cs", "2a", 0, 0, 0], ["Fe", "2b", 0, 0.3345, 0.5], ["Sc", "2b", 0, 0.6662, 0.5], ["F", "4c", 0.1056, 0.5024, 0.3252], ["F", "4c", 0.184, 0.7987, 0.3194], ["F", "4c", 0.1928, 0.19, 0.3298]], "relaxed_in": "r²SCAN+U (U = 2.5 eV on Fe)", "starting_structure": "a calculated one from the Alexandria database"}, "ground_state": {"method": "r²SCAN+U", "program": "dft", "energy_above_hull_meV_per_atom": 33, "magnetic_order": "ferromagnetic", "kind_of_order_is_decided_in_this_method": false}, "notes_on_the_results": {"notes": ["Electrons, whose edge lies at Γ: 99 mₑ along b, 120 at 24° from the normal to the bc plane and 250 at 17° from [10−1], with a harmonic mean of 130. Their density-of-states mass, that of one band with both spins which would hold as many carriers as all their valleys do, is 14.0 mₑ. At the edge's own wavevector, the next band of its spin lies 0.22 eV higher. Among the states within 0.1 eV of the edge, that vertical distance falls to about 0.15 eV. The other spin's edge lies about 0.07 eV higher.", "The valence band comes within 0.02 eV of its top at Γ too.", "Holes, whose edge lies at the zone-boundary point k = (0, 1, 0): 870 mₑ at 6° from the normal to the bc plane, 3400 at 6° from c and 4400 along b, with a harmonic mean of 1800. Their band comes within 0.02 eV of that edge at Γ, where the gap counts as direct. Their density-of-states mass, that of one band with both spins which would hold as many carriers as all their valleys do, is 31.3 mₑ. At the edge's own wavevector, the next band of its spin lies 4.11 eV lower. Among the states within 0.1 eV of the edge, that vertical distance falls to about 3.82 eV. The other spin's edge lies about 1.96 eV lower.", "HSE06 puts a band edge in another valley, so the masses may differ from these.", "The remaining notes are on the crystal's structure and ground state.", "The crystal's relaxation began in space group P312 with 9 atoms in the primitive cell, and didn't keep that symmetry.", "The magnetic order is undecided, since the lowest states are too close to rank with confidence."], "on_the_method": {"known_error": "We have no test on magnets or on bands as narrow as its electrons' and holes', whose masses depend strongly on the functional and the U, and whose real carriers often hop as small polarons."}}, "run_times": {"this_property": ["r²SCAN+U single point with band energies, 5 runs (9 atoms, 240 k-points, spin-polarised): from 13 s (bands at 68 k-points) to 60 s (bands at 320 k-points) on 16 vCPUs, summing to 2.6 min.", "BoltzTraP2, band interpolation and Boltzmann transport (9 atoms, 7 bands, 198 irreducible k-points): 6 s on 4 vCPUs (AMD EPYC).", "Together these used 41 vCPU-minutes."]}}